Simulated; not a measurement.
{"formula": "La3AgZn8", "space_group": "R3m", "property": "optical response and colour of a metal", "method": {"name": "r²SCAN", "program": "dft", "known_error": "In our tests on 21 metals, its reflectance near 633 nm missed the measured one by 4 percentage points in the median, but by 19 to 28 in copper, TiN and AuAl₂, and in an earlier test by 38 in VN."}, "notes": ["The spectrum is that of independent particles, without local fields or spin–orbit coupling. The free electrons' damping isn't calculated, but taken as 0.1 eV. The transitions between bands are smeared by 0.1 eV, and their lifetimes, which would smooth peaks and dips, are left out.", "A reflectance is a flat surface's at normal incidence, and the colour is that of its mirror reflection in daylight. They and ε are means over polarisations. The film is free-standing and has that mean ε, and the sunlight is AM1.5G. The sphere is far smaller than the wavelength, and a value for a range is a mean over photon energy.", "r²SCAN misplaces the f levels of La, so the transitions from or to them are unreliable.", "The lowest plasmon is taken as the first energy at which ε₁ rises through zero with an ε₂ under 2, or under 5 if that zero is sharp. The strongest peak of energy loss can lie far higher. Over 8 eV ε₁ often grazes zero, so the plasmon can be many eV wide, and another zero could have counted. Its energy hasn't been tested against measurement."], "values": {"unscreened_plasma_energy_of_free_electrons_eV": 3.13, "least_unscreened_plasma_energy_over_polarisations_eV": 2.89, "polarisation_of_plasmon_and_onset": "across c", "lowest_plasmon_eV": 11.73, "interband_onset_eV": null, "reflectance_percent": {"450 nm": 67, "550 nm": 66, "633 nm": 67, "650 nm": 68}, "permittivity_at_633_nm": {"ε1": -12, "ε2": 23}, "interband_ε2": {"0.5 eV": 121, "0.75 eV": 82, "1 eV": 61, "1.25 eV": 40, "1.5 eV": 36, "2 eV": 23, "3 eV": 11, "5 eV": 6.4}, "plasmonic_quality_−ε1/ε2_at_633_nm": 0.5, "colour_CIELAB": {"L*": 85, "a*": 2, "b*": 0, "C*": 2}, "sunlight_absorbed_by_an_opaque_piece_percent": 31, "daylight_through_a_10_nm_film_percent": 20, "width_of_hyperbolic_range_eV": 0.0, "absorption_of_a_small_sphere_in_water_um2_per_um3": {"400 to 700 nm": 14, "700 to 1350 nm": 3.5}, "mean_interband_ε2_from_800_to_2500_nm": 63}, "structure": {"cell": {"a": 5.484, "c": 27.422}, "sites": [["La", "3a", 0, 0, 0], ["La", "3a", 0, 0, 0.1272], ["La", "3a", 0, 0, 0.5075], ["Ag", "3a", 0, 0, 0.6292], ["Zn", "3a", 0, 0, 0.314], ["Zn", "3a", 0, 0, 0.8176], ["Zn", "9b", 0.166, 0.834, 0.9006], ["Zn", "9b", 0.1667, 0.8333, 0.3974]], "relaxed_in": "r²SCAN", "starting_structure": "a calculated one from the Alexandria database"}, "ground_state": {"method": "r²SCAN", "program": "dft", "energy_above_hull_meV_per_atom": 108, "magnetic_order": "none"}, "notes_on_the_results": {"notes": ["The free electrons' plasma energy is 3.13 eV (3.2 across c and 2.9 along c). The plasmon is given for light polarised across c, where the crystal conducts best. With the transitions between bands, the lowest plasmon lies at 11.73 eV, where that polarisation's ε₁ rises through zero and ε₂, with the free electrons' part, is 0.60.", "Up to 8 eV, the mean ε₂ of the transitions between bands has a local peak of 7.6 at 5.3 eV. For light polarised across c, the ε₂ of the transitions between bands is already over 1 at 0.3 eV, the lowest energy that is looked at, so no onset is given. A clear window, in which it stays under 1 just above the plasmon, is looked for only where the plasmon lies under 5 eV.", "At 633 nm, depending on the polarisation, it reflects 68% across c and 65% along c, a contrast of 3 points.", "The absorption of a small sphere of it in water has no strong, clear peak between 0.5 and 5 eV, but rises to 78 μm² per μm³ by 5 eV. The sphere's plasmon needs ε₁ near −3.5 and a small ε₂.", "From 0.3 eV, the lowest energy that is looked at, to 0.53 eV, ε₁ is negative for one polarisation and positive for another. But to count as hyperbolic it has to be larger in size than ε₂ in both, and no such range is 0.05 eV wide. Within that stretch it comes nearest at 0.30 eV, where ε is −17 + 173i across c and 34 + 170i along c."]}, "run_times": {"this_property": ["r²SCAN single point with independent-particle optics (12 atoms, 256 k-points, 181 bands, k·p interpolation between the k-points): 2.2 min on 4 vCPUs (AMD EPYC)."]}}